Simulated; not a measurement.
{"formula": "Ca3PtAl3Ge2", "space_group": "P-62m", "property": "relaxed structure and formation energy", "method": {"name": "r²SCAN", "program": "dft", "known_error": "On alloys and other crystals with few anions or none in our tests, it missed measured formation enthalpies by 0.05 eV per atom and volumes by 1.5% on average. Its competing phases and elements may have used one too. Put on one zero, their energies agreed within 0.13 meV per atom in nine of ten, but about one magnetic run in fifty ended in another state."}, "notes": ["A learned potential took the relaxation's first steps, and DFT finished it. No distortion of lower symmetry was looked for, except any that an order of spins or orbitals brings, so the crystal may be unstable against one.", "The values with spin–orbit coupling rest on a further run, with no atom moved. All the others leave it out.", "The hull is built from a list of measured and predicted phases of these elements, in the same method. Most of those were relaxed by a learned potential and then loosely by DFT, which in a few left the potential's cell as it was.", "In our tests the cohesive energies of 22 transition metals missed by 0.4 eV per atom on average, and a compound carries its elements' errors in proportion.", "The states at the Fermi level are averaged over about 0.1 eV.", "The formation energy is relative to fcc Ca, fcc Pt, fcc Al and diamond Ge.", "Our list of phases has no other structure of this formula, so none was compared."], "values": {"formation_energy_eV_per_atom": -0.805, "energy_above_hull_meV_per_atom": 6, "cohesive_energy_eV_per_atom": 4.19, "band_gap_eV": 0.0, "states_at_fermi_level_per_eV_per_atom": 0.31, "unenhanced_sommerfeld_coefficient_mJ_per_K2_per_mol_of_atoms": 0.74, "density_g_per_cm3": 4.94, "volume_Å3_per_atom": 20.22, "magnetic_order": "none", "formation_energy_with_spin_orbit_eV_per_atom": -0.802, "band_gap_with_spin_orbit_eV": 0.0, "states_at_fermi_level_with_spin_orbit_per_eV_per_atom": 0.32, "dimensions_of_bonding": 3, "is_polar": false, "nearest_neighbours_Å": {"Pt–Al": 2.7, "Al–Ge": 2.75, "Ca–Pt": 2.96}, "neighbours": {"Ca": "1 Pt at 2.96 Å, 4 Ge at 3.00 Å, 6 Al (2 at 3.23 and 4 at 3.36 Å) and 4 Ca at 3.59 Å", "Pt": "6 Al at 2.70 Å and 3 Ca at 2.96 Å", "Al": "2 Pt at 2.70 Å, 2 Ge at 2.75 Å, 2 Al at 2.77 Å and 6 Ca (2 at 3.23 and 4 at 3.36 Å)", "Ge": "3 Al at 2.75 Å and 6 Ca at 3.00 Å"}, "lowest_mixture_of_other_formulas": [{"formula": "Ca2Pt3Al9", "space_group": "Cmcm", "share_of_atoms": 0.518, "formation_energy_eV_per_atom": -0.869}, {"formula": "CaGe", "space_group": "Cmcm", "share_of_atoms": 0.37, "formation_energy_eV_per_atom": -0.757, "structure_is_from": "the Materials Project"}, {"formula": "Ca2Ge", "space_group": "Pnma", "share_of_atoms": 0.111, "formation_energy_eV_per_atom": -0.723, "structure_is_from": "the Materials Project"}], "energy_above_that_mixture_meV_per_atom": 6}, "structure": {"cell": {"a": 6.96, "c": 4.338}, "sites": [["Ca", "3f", 0.4254, 0, 0], ["Pt", "1a", 0, 0, 0], ["Al", "3g", 0.7699, 0, 0.5], ["Ge", "2d", "1/3", "2/3", 0.5]], "relaxed_in": "r²SCAN", "before_relaxation": {"source": "a calculated one from the Open Quantum Materials Database", "space_group": "P-62m", "cell": {"a": 6.987, "c": 4.355}, "sites": [["Ca", "3f", 0.425, 0, 0], ["Pt", "1a", 0, 0, 0], ["Al", "3g", 0.7695, 0, 0.5], ["Ge", "2d", "1/3", "2/3", 0.5]]}}, "notes_on_the_results": {"notes": ["No moments survive from a start with parallel spins."]}, "run_times": {"relaxation_and_ground_state": ["The learned potential PET-MAD, first guess at the structure, which DFT may not use (9 atoms): 8 s on 4 vCPUs (AMD EPYC).", "r²SCAN single point, 4 runs (9 atoms): from 10 s (200 k-points, light settings) to 22 s (588 k-points) on 4 vCPUs (AMD EPYC), summing to 64 s.", "r²SCAN relaxation (9 atoms, 243 k-points, 5 steps): 24 s on 4 vCPUs (AMD EPYC).", "r²SCAN relaxation (9 atoms, 588 k-points, 4 steps): 16 s on 16 vCPUs (AMD EPYC).", "r²SCAN single point with band energies (9 atoms, 324 k-points, bands at 130 k-points): 13 s on 16 vCPUs (AMD EPYC).", "r²SCAN single point with density of states (9 atoms, 175 k-points, 1,400-point k-mesh for the density of states): 23 s on 4 vCPUs (AMD EPYC).", "r²SCAN+SOC single point with density of states (9 atoms, 175 k-points, 1,400-point k-mesh for the density of states): 26 s on 16 vCPUs (AMD EPYC).", "Together these used 23 vCPU-minutes."]}}